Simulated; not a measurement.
{"formula": "Ni5MnO4(BO3)2", "space_group": "Pmc2_1", "property": "plasma frequency and Fermi velocity", "method": {"name": "r²SCAN+U (U = 2.4 eV on Ni and 1.7 eV on Mn)", "program": "The DFT code and BoltzTraP2 26.3.1", "known_error": "In our tests on 28 metals, its plasma frequencies missed the measured ones by 13% in the median and were mostly too high, most of all in the magnets Fe and FeSn, at 1.7 and 2.6 times the measured."}, "notes": ["BoltzTraP2 interpolated the bands from 306 irreducible k-points. The sums over the Fermi surface are at 300 K, without spin–orbit coupling. The plasma frequency is Drude's, unscreened. All electrons are taken to have one mean free path λ, which isn't calculated. Correlations that make electrons heavier are left out.", "These figures depend on the U, and this method can leave a real Mott insulator metallic.", "These are the figures of the magnetic order that is given, and can change much with that order.", "The remaining notes are on the crystal's structure and ground state.", "r²SCAN+U can choose the wrong magnetic order, or give one to a crystal that really has none."], "caution": "The crystal's structure or ground state is in some doubt; see the notes after the results.", "structure": {"cell": {"a": 2.959, "b": 9.141, "c": 12.315}, "sites": [["Ni", "2a", 0, 0.2441, 0], ["Ni", "2a", 0, 0.2456, 0.2782], ["Ni", "2a", 0, 0.2477, 0.5613], ["Ni", "2b", 0.5, 0.0093, 0.1656], ["Ni", "2b", 0.5, 0.2451, 0.779], ["Mn", "2b", 0.5, 0.4911, 0.3946], ["B", "2b", 0.5, 0.0265, 0.419], ["B", "2b", 0.5, 0.4761, 0.1412], ["O", "2a", 0, 0.1349, 0.7013], ["O", "2a", 0, 0.141, 0.137], ["O", "2a", 0, 0.3621, 0.4228], ["O", "2a", 0, 0.3702, 0.8591], ["O", "2b", 0.5, 0.1016, 0.3224], ["O", "2b", 0.5, 0.1009, 0.5158], ["O", "2b", 0.5, 0.1255, 0.9198], ["O", "2b", 0.5, 0.3741, 0.6398], ["O", "2b", 0.5, 0.399, 0.0446], ["O", "2b", 0.5, 0.3991, 0.2375]], "relaxed_in": "r²SCAN+U (U = 2.4 eV on Ni and 1.7 eV on Mn)", "starting_structure": "a calculated one from the Materials Project"}, "values": {"plasma_frequency_eV": 0.99, "rms_fermi_velocity_1e5_m_per_s": 1.3, "resistivity_times_mean_free_path_1e-16_ohm_m2": 76.3, "lowest_plasma_frequency_eV": 0.69, "highest_plasma_frequency_eV": 1.34, "resistivity_times_mean_free_path_along_best_axis_1e-16_ohm_m2": 50.5, "resistivity_times_mean_free_path_along_worst_axis_1e-16_ohm_m2": 115, "spin_polarisation_of_current_percent": 100}, "ground_state": {"method": "r²SCAN+U", "program": "dft", "energy_above_hull_meV_per_atom": 3, "magnetic_order": "ferrimagnetic", "kind_of_order_is_decided_in_this_method": false}, "notes_on_the_results": {"notes": ["The plasma frequency is 1.34 eV along c, 0.82 along a and 0.69 along b, with a root mean square of 0.99.", "The resistivity times λ is 50.5 × 10⁻¹⁶ Ω m² along c, 92.2 along b and 115 along a, with a harmonic mean of 76.3.", "The mean plasma frequency is 0.99 eV for the majority spin and 0.00 eV for the minority spin, which add in squares. In these sums the two spins have 0.21 and 0.00 states per eV and atom. With one relaxation time, the current's spin polarisation is 100%, in favour of the majority spin.", "The remaining notes are on the crystal's structure and ground state.", "The magnetic order is undecided, since the lowest states are too close to rank with confidence.", "The ground state's Fermi level lies about 1.7 eV below a gap of about 0.7 eV, with 4 holes between them for every 36 atoms.", "The crystal comes out as a metal with its U, which suits insulators: a U favours moments, and an order of charges or orbitals that would open a gap can be missed."]}, "run_times": {"this_property": ["r²SCAN+U single point with band energies, 8 runs (36 atoms, 288 k-points, spin-polarised): from 2.2 min (bands at 50 k-points) to 3.9 min (bands at 160 k-points) on 16 vCPUs (AMD EPYC), summing to 25 min.", "BoltzTraP2, band interpolation and Boltzmann transport, 3 runs (36 atoms, 5 bands): from 3 s (50 irreducible k-points) to 5 s (306 irreducible k-points) on 4 vCPUs (Intel Xeon), summing to 11 s.", "Together these used 6.7 vCPU-hours."]}}